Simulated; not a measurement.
{"material": "ZrO2 with La on 6.25% of the cation sites, Sc on 6.25% of the cation sites and compensating vacancies on 3.12% of the O sites, stress-free", "series": ["ZrO2 with 2 La on cation sites, 2 X on cation sites and 2 anion vacancies, in a cell of 32 formula units, stress-free: the element X changes", "Fluorite oxides with 2 La on cation sites, 2 Sc on cation sites and 2 anion vacancies, in a cell of 32 formula units, stress-free: the host changes", "ZrO2 with n La on cation sites, n Sc on cation sites and n anion vacancies, in a cell of 32 formula units, stress-free: the number n changes", "ZrO2 with 2 X on cation sites, 2 Sc on cation sites and 2 anion vacancies, in a cell of 32 formula units, stress-free: the element X changes"], "method": "Plane-wave PAW DFT in our DFT code, with static nuclei, in a neutral periodic cell of 32 formula units, Zr28La2Sc2O62. Structures were searched with the learned potential PET-MAD, which also proposed the steps, and relaxed on r²SCAN+rVV10's forces at the k-point (¼, ¼, ¼). Values in r²SCAN, PBEsol and LDA are each relaxed again in that functional, on its own lattice, and HSE06's are single points on the r²SCAN+rVV10 structures. Energies, gaps and charges are taken on four k-points that include Γ, after a search for lower electronic states, which also tries spin in the main method, and in the others if the gap is narrow. A gap is between the last filled and the first empty level there, a defect's included. The smooth cutoff is centred at 570 eV, or 510 eV in HSE06. The cell's edges are free and its angles held, but for the monoclinic phase's own. The polar phase's long axis is a, its polar and spacer layers alternate along b, and its polar axis is c. Space groups are those of the pure oxides. Each phase was tested for a plateau by relaxing its atoms further, towards 0.001 eV/Å, and then its cell if they moved, and any fall of over 0.5 meV per formula unit was kept. The cations are in one fixed quasi-random arrangement. Coordinations are Hoppe's effective ones, with their weighted bond lengths. PET-MAD tried each compensating vacancy or guest anion on each site in turn, separately in each stress-free phase. With several such vacancies that reaches only a few of their arrangements, so a phase's lowest one may lie several to tens of meV per formula unit under the one that is given. The search for the tetragonal phase leans against forms in which Hf and Zr lose their eighth bond, and of two searches for a sevenfold phase, one that keeps it whole is preferred to one that half collapses. Two cells' levels are lined up by the mean electrostatic potential at their O atoms. There is no vibrational, surface or interface energy.", "known_errors": ["The checks against measurements give mean differences, for r²SCAN+rVV10 unless another method is named. Our marks were set beforehand. A value's is in brackets, and changes between compositions or stresses have to be within 50% of their size, with 80% going the right way.", "The polar phase's lattice constants, against measured ones of HfO2 with Ce, Y or Zr and of ZrO2: 0.6% off on 16 values (mark 1%). This met our marks.", "The HSE06 gap, against a film of Hf0.5Zr0.5O2: 6% too high on 1 value (mark 10%). This met our marks.", "The tetragonal phase's energy over the monoclinic's at 0 K, against the heats of that change in hot HfO2 and ZrO2: 28% too high on 2 values (mark 30%); the change is 98% off. This missed our marks.", "Whether the dopants with which one lab found a high remanent polarisation (Y, La, Sr, Ba, Nd, Sm and Er) favour polar over monoclinic HfO2, at 6.25%, more than those with a low one (Al, Ga, In, Mg, Co and Ni): 42 of 42 pairs go the right way. This met our marks. The order within either group wasn't tested.", "Which way HfO2's phases move with more Y, Sr, Ba, Mg or Ce, against experiment: 5 of 6 go the right way. This met our marks. The wrong one is Mg's.", "Other dopants weren't checked, nor the effects of vacancies or strain.", "VASP's r²SCAN+rVV10 differs by 6% on 23 energies (of 36 meV per formula unit on average).", "In undoped crystals, on 33 energies (of 47 meV per formula unit on average), the differences from the RPA are 6% for r²SCAN+rVV10, 33% for r²SCAN, 13% for PBEsol, 35% for LDA and 50% for HSE06.", "A doped cell's stress-free phases are searched twice, the second time harder. So a lower form may remain.", "Another quasi-random arrangement of the dopants changed 84 energies between phases by 24% on average, and 28 meV per formula unit at most."], "doubts": ["Some of these results are doubtful; see the notes after them."], "energy_over_the_polar_phase_meV_per_formula_unit": {"monoclinic (P2₁/c)": {"r²SCAN+rVV10": -17.9, "r²SCAN": -30.8, "PBEsol": -32.2, "LDA": -20.0, "HSE06": -41.8, "methods_agree_on_the_sign": "yes"}, "antipolar orthorhombic (Pbca)": {"r²SCAN+rVV10": -7.8, "r²SCAN": -3.2, "PBEsol": -2.7, "LDA": -5.1, "HSE06": 1.9, "methods_agree_on_the_sign": "too close to tell"}, "tetragonal (P4₂/nmc)": {"r²SCAN+rVV10": -27.2, "r²SCAN": -20.4, "PBEsol": -25.4, "LDA": -39.2, "HSE06": -18.9, "methods_agree_on_the_sign": "yes"}}, "lowest_of_these": {"r²SCAN+rVV10": "tetragonal", "r²SCAN": "monoclinic", "PBEsol": "monoclinic", "LDA": "tetragonal", "HSE06": "monoclinic"}, "r²SCAN+rVV10_over_the_polar_phase_in_two_other_quasi_random_arrangements_searched_once_meV_per_formula_unit": [{"monoclinic": -29.2, "antipolar": -20.1, "tetragonal": -56.4}, {"monoclinic": -27.3, "antipolar": -4.9, "tetragonal": -48.9}], "changes": {"from": "ZrO2, stress-free", "the monoclinic (P2₁/c) phase's energy over the polar phase's, in meV per formula unit": {"r²SCAN+rVV10": 16.3, "r²SCAN": 19.6, "PBEsol": 20.5, "LDA": 19.5, "HSE06": 20.9, "methods_agree_on_the_sign": "yes"}, "the antipolar orthorhombic (Pbca) phase's energy over the polar phase's, in meV per formula unit": {"r²SCAN+rVV10": 6.0, "r²SCAN": 6.8, "PBEsol": 8.5, "LDA": 8.1, "HSE06": 9.3, "methods_agree_on_the_sign": "yes"}, "the tetragonal (P4₂/nmc) phase's energy over the polar phase's, in meV per formula unit": {"r²SCAN+rVV10": -54.0, "r²SCAN": -50.8, "PBEsol": -51.4, "LDA": -49.3, "HSE06": -50.6, "methods_agree_on_the_sign": "yes"}, "the polar phase's gap, in eV": {"r²SCAN+rVV10": -0.58, "r²SCAN": -0.52, "PBEsol": -0.47, "LDA": -0.53, "HSE06": -0.61, "methods_agree_on_the_sign": "yes"}, "the polar phase's last filled and first empty levels, in eV": {"HSE06": [0.09, -0.51]}}, "phases": {"polar orthorhombic (Pca2₁)": {"search": "PET-MAD relaxed 219 starts, of which 182 kept this phase, and r²SCAN+rVV10 refined 18.", "r²SCAN+rVV10": {"a_b_c_A": [5.286, 5.086, 5.139], "volume_per_cation_site_A3": 34.54, "by_element": {"La": {"coordination": 6.8, "bond_A": 2.407, "bader_charge_e": 2.14}, "Zr": {"coordination": 6.5, "bond_A": 2.141, "bader_charge_e": 2.68}, "Sc": {"coordination": 6.1, "bond_A": 2.129, "bader_charge_e": 2.12}, "O": {"coordination": 3.3, "bond_A": 2.146, "bader_charge_e": -1.35}}, "mean_anion_shifts_from_fluorite_A": {"tetragonal_along_a": 0.327, "polar_along_c": 0.251, "antipolar_along_c": 0.251}, "rms_shift_from_the_pure_phase_A": 0.17}, "r²SCAN": {"a_b_c_A": [5.301, 5.099, 5.153]}, "PBEsol": {"a_b_c_A": [5.27, 5.076, 5.127]}, "LDA": {"a_b_c_A": [5.223, 5.041, 5.088]}, "gap_eV": {"r²SCAN+rVV10": 3.82, "r²SCAN": 3.88, "PBEsol": 3.4, "LDA": 3.37, "HSE06": 4.91}, "lowest_sites_found": [{"what": "anion vacancy", "bonded_sites": ["La", "Zr", "Zr"], "nearest_dopant_A": 2.0, "nearest_vacancy_A": 5.8}, {"what": "anion vacancy", "bonded_sites": ["Sc", "Zr", "Zr"], "nearest_dopant_A": 2.1, "nearest_vacancy_A": 5.8}]}, "monoclinic (P2₁/c)": {"search": "PET-MAD relaxed 171 starts, of which 169 kept this phase, and r²SCAN+rVV10 refined 15.", "r²SCAN+rVV10": {"a_b_c_A": [5.3, 5.16, 5.235], "angles_deg": [90.0, 90.0, 97.8], "volume_per_cation_site_A3": 35.47, "by_element": {"La": {"coordination": 7.0, "bond_A": 2.412, "bader_charge_e": 2.15}, "Zr": {"coordination": 6.5, "bond_A": 2.139, "bader_charge_e": 2.67}, "Sc": {"coordination": 5.7, "bond_A": 2.114, "bader_charge_e": 2.11}, "O": {"coordination": 3.3, "bond_A": 2.144, "bader_charge_e": -1.34}}}, "r²SCAN": {"a_b_c_A": [5.331, 5.189, 5.24], "angles_deg": [90.0, 90.0, 98.2]}, "PBEsol": {"a_b_c_A": [5.303, 5.168, 5.218], "angles_deg": [90.0, 90.0, 98.5]}, "LDA": {"a_b_c_A": [5.249, 5.121, 5.183], "angles_deg": [90.0, 90.0, 98.2]}, "gap_eV": {"r²SCAN+rVV10": 4.19, "r²SCAN": 4.19, "PBEsol": 3.69, "LDA": 3.68, "HSE06": 5.3}, "last_filled_and_first_empty_levels'_shifts_from_the_polar_phase_eV": {"HSE06": [-0.12, 0.27]}, "lowest_sites_found": [{"what": "anion vacancy", "bonded_sites": ["Sc", "Zr", "Zr"], "nearest_dopant_A": 2.1, "nearest_vacancy_A": 8.6}, {"what": "anion vacancy", "bonded_sites": ["Sc", "Zr", "Zr"], "nearest_dopant_A": 2.2, "nearest_vacancy_A": 8.6}]}, "antipolar orthorhombic (Pbca)": {"search": "PET-MAD relaxed 171 starts, of which 171 kept this phase, and r²SCAN+rVV10 refined 18.", "r²SCAN+rVV10": {"a_b_c_A": [5.277, 5.049, 5.133], "volume_per_cation_site_A3": 34.19, "by_element": {"La": {"coordination": 6.2, "bond_A": 2.399, "bader_charge_e": 2.12}, "Zr": {"coordination": 6.6, "bond_A": 2.141, "bader_charge_e": 2.68}, "Sc": {"coordination": 6.8, "bond_A": 2.166, "bader_charge_e": 2.14}, "O": {"coordination": 3.3, "bond_A": 2.147, "bader_charge_e": -1.35}}}, "r²SCAN": {"a_b_c_A": [5.287, 5.064, 5.149]}, "PBEsol": {"a_b_c_A": [5.262, 5.041, 5.121]}, "LDA": {"a_b_c_A": [5.222, 5.004, 5.079]}, "gap_eV": {"r²SCAN+rVV10": 3.9, "r²SCAN": 3.95, "PBEsol": 3.46, "LDA": 3.42, "HSE06": 4.97}, "last_filled_and_first_empty_levels'_shifts_from_the_polar_phase_eV": {"HSE06": [-0.1, -0.04]}, "lowest_sites_found": [{"what": "anion vacancy", "bonded_sites": ["La", "Zr", "Zr"], "nearest_dopant_A": 2.0, "nearest_vacancy_A": 8.2}, {"what": "anion vacancy", "bonded_sites": ["La", "Zr", "Zr"], "nearest_dopant_A": 2.0, "nearest_vacancy_A": 8.2}]}, "tetragonal (P4₂/nmc)": {"search": "PET-MAD relaxed 251 starts, of which 243 kept this phase, and r²SCAN+rVV10 refined 18.", "r²SCAN+rVV10": {"a_b_c_A": [5.122, 5.183, 5.121], "volume_per_cation_site_A3": 33.99, "by_element": {"La": {"coordination": 7.1, "bond_A": 2.447, "bader_charge_e": 2.15}, "Zr": {"coordination": 6.7, "bond_A": 2.152, "bader_charge_e": 2.69}, "Sc": {"coordination": 6.3, "bond_A": 2.135, "bader_charge_e": 2.12}, "O": {"coordination": 3.4, "bond_A": 2.157, "bader_charge_e": -1.35}}, "rms_shift_from_the_pure_phase_A": 0.35, "share_of_Hf_and_Zr_with_eight_bonds_of_those_that_vacancies_allow": 0.62}, "r²SCAN": {"a_b_c_A": [5.133, 5.2, 5.134]}, "PBEsol": {"a_b_c_A": [5.114, 5.179, 5.102]}, "LDA": {"a_b_c_A": [5.071, 5.115, 5.069]}, "gap_eV": {"r²SCAN+rVV10": 4.35, "r²SCAN": 4.37, "PBEsol": 3.81, "LDA": 3.87, "HSE06": 5.48}, "last_filled_and_first_empty_levels'_shifts_from_the_polar_phase_eV": {"HSE06": [-0.17, 0.39]}, "lowest_sites_found": [{"what": "anion vacancy", "bonded_sites": ["La", "Zr", "Zr", "Zr"], "nearest_dopant_A": 2.1, "nearest_vacancy_A": 6.5}, {"what": "anion vacancy", "bonded_sites": ["La", "Sc", "Zr", "Zr"], "nearest_dopant_A": 2.1, "nearest_vacancy_A": 6.5}]}, "non-polar orthorhombic (Pbcn)": {"search": "PET-MAD relaxed 387 starts, of which 0 kept this phase, and r²SCAN+rVV10 refined 2.", "not_found": "In r²SCAN+rVV10 it relaxed to a structure nearer to the tetragonal phase. It ended 0.35 Å rms from the pure tetragonal phase, with 5 atoms over 0.7 Å from its sites, and 20% of the way to the polar phase. That end lies at -18.5 meV per formula unit from the polar phase."}}, "r²SCAN+rVV10_structure_of_the_polar_phase": {"cell_A": [[10.571, 0.0, 0.0], [0.0, 10.172, 0.0], [0.0, 0.0, 10.279]], "fractional_positions": {"La": "0.0084 0.9956 0.0118; 0.5011 0.5062 0.5105", "Zr": "0.0111 0.0047 0.4997; 0.9884 0.2478 0.2509; 0.9793 0.2437 0.7515; 0.0198 0.5105 0.9977; 0.0184 0.5084 0.4975; 0.9846 0.7377 0.2490; 0.9844 0.7391 0.7420; 0.2432 0.0087 0.2603; 0.2255 0.0245 0.7632; 0.2655 0.2494 0.0103; 0.2427 0.2413 0.5105; 0.2363 0.5164 0.7479; 0.2729 0.7364 0.9953; 0.2569 0.7397 0.4820; 0.5159 0.0020 0.9967; 0.5161 0.0122 0.5000; 0.4923 0.2361 0.2328; 0.4840 0.2377 0.7575; 0.5179 0.5085 0.9981; 0.4862 0.7437 0.2446; 0.7365 0.0097 0.2492; 0.7316 0.0083 0.7466; 0.7683 0.2462 0.0027; 0.7679 0.2406 0.4976; 0.7337 0.5110 0.2494; 0.7386 0.5061 0.7511; 0.7684 0.7349 0.9942; 0.7632 0.7407 0.4977", "Sc": "0.2345 0.5106 0.2418; 0.5066 0.7417 0.7602", "O": "0.1458 0.1463 0.1394; 0.1110 0.1431 0.3821; 0.1221 0.1441 0.6304; 0.1242 0.1527 0.8728; 0.0733 0.4077 0.1705; 0.1972 0.4104 0.4247; 0.0787 0.4024 0.6710; 0.1885 0.4115 0.9222; 0.1329 0.6502 0.1175; 0.1141 0.6420 0.3711; 0.1348 0.6408 0.6166; 0.1205 0.6410 0.8661; 0.0821 0.9060 0.2146; 0.1929 0.9230 0.4465; 0.0828 0.9011 0.6749; 0.1923 0.8958 0.9108; 0.3896 0.1022 0.1291; 0.3708 0.1538 0.3841; 0.3718 0.1010 0.6321; 0.3639 0.1102 0.8835; 0.3285 0.3457 0.1793; 0.3379 0.3614 0.6519; 0.4361 0.3376 0.9332; 0.3906 0.6119 0.1187; 0.3597 0.6204 0.3636; 0.3712 0.6683 0.6305; 0.3749 0.5997 0.8710; 0.3222 0.8484 0.1664; 0.4223 0.8639 0.4108; 0.4335 0.8430 0.9168; 0.6350 0.1439 0.1208; 0.6144 0.1447 0.3706; 0.6310 0.1492 0.6228; 0.6115 0.1380 0.8739; 0.5675 0.4112 0.1821; 0.6802 0.3994 0.4219; 0.5744 0.4036 0.7054; 0.6881 0.4102 0.9373; 0.6365 0.6438 0.1246; 0.6200 0.6561 0.3717; 0.6424 0.6411 0.6295; 0.6253 0.6400 0.8783; 0.5757 0.9076 0.1720; 0.6828 0.9126 0.4278; 0.5603 0.9118 0.6706; 0.6828 0.9040 0.9204; 0.8767 0.1215 0.1378; 0.8652 0.1053 0.3791; 0.8829 0.1033 0.6265; 0.8547 0.1163 0.8696; 0.8222 0.3507 0.1790; 0.9379 0.3411 0.4284; 0.8231 0.3431 0.6721; 0.9387 0.3393 0.9294; 0.8848 0.6084 0.1218; 0.8665 0.6050 0.3731; 0.8877 0.6044 0.6205; 0.8720 0.5935 0.8720; 0.8316 0.8531 0.1641; 0.9334 0.8372 0.4291; 0.8194 0.8441 0.6716; 0.9256 0.8216 0.9103"}}, "notes_on_the_results": {"doubts": ["Of two searches for the stress-free polar phase, before any neutral vacancy was added, the less distorted cell was kept, which lay 11% of the way to another phase or variant. The other, at 34%, was 7 meV per formula unit lower in r²SCAN+rVV10.", "The cell that is listed as tetragonal is so only on average. It has distorted with the cell's own period, and only 62% of the Hf and Zr that could have eight bonds keep them. An undistorted tetragonal phase would lie higher."]}, "run_times": ["one phase's search with PET-MAD, and its r²SCAN+rVV10 relaxations in our DFT code, 20 runs (94 atoms): 725 to 6,904 s each on 8 vCPUs (AMD EPYC, AMD EPYC 9755, Intel Xeon).", "tighter r²SCAN+rVV10 relaxations of the phases in our DFT code, 12 runs (94 atoms): 51 to 78 s each on 8 vCPUs (AMD EPYC 9755).", "r²SCAN+rVV10 single points in our DFT code, with a search for lower electronic states and Bader charges (94 atoms): 1,511 s on 8 vCPUs (AMD EPYC 9755).", "the phases, bands and saddle relaxed again in r²SCAN, in our DFT code, with steps from PET-MAD (94 atoms): 1,089 s on 8 vCPUs (AMD EPYC 9755).", "tighter r²SCAN relaxations of the phases in our DFT code (94 atoms): 232 s on 8 vCPUs (AMD EPYC 9755).", "r²SCAN single points in our DFT code, with a search for lower electronic states (94 atoms): 688 s on 8 vCPUs (AMD EPYC 9755).", "the phases, bands and saddle relaxed again in PBEsol, in our DFT code, with steps from PET-MAD (94 atoms): 725 s on 8 vCPUs (AMD EPYC 9755).", "tighter PBEsol relaxations of the phases in our DFT code (94 atoms): 474 s on 8 vCPUs (AMD EPYC 9755).", "PBEsol single points in our DFT code, with a search for lower electronic states (94 atoms): 183 s on 8 vCPUs (AMD EPYC 9755).", "the phases, bands and saddle relaxed again in LDA, in our DFT code, with steps from PET-MAD (94 atoms): 951 s on 8 vCPUs (AMD EPYC 9755).", "tighter LDA relaxations of the phases in our DFT code (94 atoms): 192 s on 8 vCPUs (AMD EPYC 9755).", "LDA single points in our DFT code, with a search for lower electronic states (94 atoms): 106 s on 8 vCPUs (AMD EPYC 9755).", "HSE06 single points in our DFT code, with a search for lower electronic states (94 atoms): 60 s on one H100.", "r²SCAN+rVV10 single points in our DFT code, with a search for lower electronic states, 2 runs (94 atoms): 195 to 232 s each on 8 vCPUs (AMD EPYC 9755)."]}